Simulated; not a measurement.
{"material": "amorphous Zr₀.₉Sr₀.₁O₁.₉ on monolayer MoTe₂", "family": "amorphous insulators on monolayer channels", "design": {"channel": "MoTe2", "host": "Zr", "guest": "Sr", "share": 0.1, "nitrogen": 0}, "what": "one periodic stack of amorphous Zr₀.₉Sr₀.₁O₁.₉ and monolayer MoTe₂, with two interfaces", "formula": "Mo12Sr5Zr42H8O93Te24", "method": "A stack is periodic, with one perfect trigonal prismatic sheet of 12 formula units between the two faces of a film of the insulator. The film was melted and quenched alone by the learned potential PET-MAD, with every mass set to 25 u, and four hydrogens on each face, which extra anions balance (two H₂O in an oxide). Restraints kept it within 21 Å, the anions apart, and each hydrogen on an anion near its face. That potential, with D3's dispersion, laid the sheet on the film and set the stack's height. Then r²SCAN+rVV10 relaxed its atoms for up to about eight steps at Γ, and r²SCAN at one other k-point lined up the sheet and the film's middle by the potentials at their atoms. The insulator's edges are medians over 6 cells of the glass alone, which PET-MAD quenched and r²SCAN relaxed. They are from PBE0 with 1/ε∞ of exact exchange, in one snapshot of PET-MAD's zero-point and 300 K vibrations. The sheet is cut from the 2H crystal, as r²SCAN+rVV10 relaxes that. Its edges are the free sheet's in HSE06, each moved as spin–orbit coupling moves r²SCAN's. The code is our DFT code, but for the crystal, the spin–orbit shifts and the glass's ε∞, which are VASP's.", "check_against_measurements": {"summary": "This method failed its check, against 20 barriers for holes by photoemission on MoS₂ and WS₂ of one or more layers. A change of insulator was 1.31 eV off (root mean square), where 0.5 was allowed and predicting no change gives 1.28. The values were 1.0 eV off, and the worst, one each of TiO₂ and ZnO, 2.5 eV. Three changes of channel on silica were 0.95 eV off, against 0.57. Six conduction edges by internal photoemission were from 0.4 eV too low to 1.4 eV too high. These figures are from before hydrogen was tethered to the anions in the melt. The channel's gap, which the barrier for electrons subtracts, is unchecked, as are the density, the permittivity and the bonds.", "properties": {}}, "caveats": ["The barriers rest on the dipoles of the film's faces, which the potential and the assumed amount of hydrogen set, and the standard errors leave that out. The potential feels no long-range field, and nothing keeps a film unpolarised. So a stack's barriers are for the film's middle, between faces whose own can differ by 2 eV. An insulator that is grown on a sheet may meet it quite differently, and its screening of the sheet's gap isn't included.", "A stack has a gap if r²SCAN gives it over 0.3 eV at its one k-point. The others are averaged in, and the mean is unsound if they are the majority.", "By our own rule, a cell is partly crystallised if its cations' strongest Bragg peak is over half a perfect crystal's. Glassy ones have 0.15 to 0.4 of it, and some lie between.", "The hybrid's gaps of these glasses can miss those of real films by about 2 eV either way. Silica's is 9.9 eV against a measured 8.9 (Afanas'ev and Stesmans, 2000).", "The quick quench leaves defects in some films, such as molecules of water, or silicon with under four anions."], "this_stack": {"electron_barrier_ev": 2.089, "hole_barrier_ev": 2.112, "r2scan_gap_at_one_k_point_ev": 1.516}, "mean_of_all_stacks": {"electron_barrier_ev": 1.732, "hole_barrier_ev": 2.469, "percent_with_a_gap": 100.0}, "partly_crystallised": false, "strongest_bragg_peak_of_the_cations": 0.388, "closest_pair_across_without_hydrogen": {"atoms": "Te–O", "angstrom": 3.07}, "hydrogens_on_no_anion": 0, "oxygens_with_two_or_more_hydrogens": 1, "quench_ps": 14.7, "structure_from_learned_potential": {"lattice_angstrom": [[12.271, 0.0, 0.0], [-6.135, 10.627, 0.0], [0.0, 0.0, 23.833]], "sites_fractional": [["Mo", 0.1505, 0.6574, 0.0719], ["Te", 0.8155, 0.3215, 0.9962], ["Te", 0.8155, 0.323, 0.1458], ["Mo", 0.3162, 0.9909, 0.0713], ["Te", 0.9849, 0.6596, 0.997], ["Te", 0.9824, 0.6578, 0.1469], ["Mo", 0.1483, 0.156, 0.07], ["Te", 0.8167, 0.8245, 0.9953], ["Te", 0.8115, 0.8247, 0.1433], ["Mo", 0.3146, 0.4895, 0.0693], ["Te", 0.984, 0.1587, 0.994], ["Te", 0.9825, 0.1564, 0.146], ["Mo", 0.4828, 0.8242, 0.0701], ["Te", 0.1483, 0.491, 0.9952], ["Te", 0.1507, 0.4899, 0.1464], ["Mo", 0.485, 0.3235, 0.0697], ["Te", 0.1495, 0.9895, 0.9957], ["Te", 0.1492, 0.9914, 0.1469], ["Mo", 0.6475, 0.6556, 0.0694], ["Te", 0.3164, 0.3223, 0.9945], ["Te", 0.3175, 0.3227, 0.1431], ["Mo", 0.8156, 0.9932, 0.0692], ["Te", 0.4816, 0.6564, 0.9943], ["Te", 0.4806, 0.6555, 0.1444], ["Mo", 0.6479, 0.1553, 0.0708], ["Te", 0.3152, 0.8235, 0.9959], ["Te", 0.3179, 0.8247, 0.1466], ["Mo", 0.8165, 0.4907, 0.071], ["Te", 0.4819, 0.1551, 0.9945], ["Te", 0.4833, 0.1576, 0.1463], ["Mo", 0.9829, 0.8252, 0.0716], ["Te", 0.6511, 0.4901, 0.9947], ["Te", 0.6495, 0.4915, 0.1456], ["Mo", 0.9838, 0.3239, 0.0709], ["Te", 0.6482, 0.9903, 0.994], ["Te", 0.649, 0.9896, 0.1458], ["Zr", 0.4637, 0.5523, 0.3071], ["Zr", 0.8292, 0.0196, 0.7844], ["O", 0.8885, 0.8847, 0.671], ["O", 0.4281, 0.9631, 0.7731], ["O", 0.6503, 0.3422, 0.8004], ["O", 0.8264, 0.182, 0.6215], ["Zr", 0.6525, 0.1717, 0.6402], ["O", 0.5335, 0.2062, 0.7124], ["O", 0.3733, 0.1063, 0.3713], ["O", 0.2157, 0.3255, 0.812], ["Zr", 0.72, 0.753, 0.7121], ["O", 0.0805, 0.0804, 0.6169], ["O", 0.2405, 0.5449, 0.5714], ["O", 0.8867, 0.7849, 0.2546], ["Zr", 0.5531, 0.8931, 0.7313], ["O", 0.642, 0.1045, 0.5487], ["O", 0.1446, 0.6807, 0.5861], ["Zr", 0.7067, 0.499, 0.5929], ["Zr", 0.0919, 0.9584, 0.6818], ["O", 0.3561, 0.1661, 0.8269], ["O", 0.0226, 0.4374, 0.8383], ["O", 0.1207, 0.7272, 0.8087], ["Zr", 0.1112, 0.2834, 0.457], ["Zr", 0.8549, 0.8091, 0.5882], ["Zr", 0.953, 0.354, 0.6681], ["O", 0.714, 0.3277, 0.5828], ["O", 0.0407, 0.7702, 0.7089], ["Zr", 0.8664, 0.3788, 0.401], ["O", 0.6188, 0.0116, 0.3963], ["Zr", 0.7958, 0.0376, 0.3743], ["O", 0.4937, 0.6479, 0.8411], ["O", 0.3074, 0.5082, 0.6649], ["O", 0.7087, 0.5984, 0.4561], ["O", 0.7062, 0.669, 0.6269], ["O", 0.9133, 0.1756, 0.7301], ["O", 0.9854, 0.209, 0.5249], ["Zr", 0.2138, 0.0848, 0.5604], ["O", 0.056, 0.8833, 0.4378], ["O", 0.3302, 0.2749, 0.7261], ["Zr", 0.93, 0.083, 0.6529], ["O", 0.6451, 0.953, 0.8031], ["O", 0.5401, 0.9912, 0.663], ["O", 0.8401, 0.8137, 0.5027], ["O", 0.9701, 0.4164, 0.5805], ["Sr", 0.9056, 0.7023, 0.8059], ["O", 0.3349, 0.295, 0.597], ["O", 0.7404, 0.5678, 0.3046], ["O", 0.8172, 0.8448, 0.7831], ["O", 0.065, 0.0871, 0.7219], ["O", 0.4866, 0.9927, 0.3148], ["Zr", 0.2424, 0.8486, 0.7514], ["O", 0.4833, 0.1409, 0.5996], ["O", 0.0594, 0.5556, 0.6788], ["O", 0.7498, 0.3065, 0.4735], ["Zr", 0.6391, 0.7211, 0.4585], ["Zr", 0.8438, 0.2523, 0.5321], ["O", 0.9881, 0.1117, 0.4132], ["O", 0.2563, 0.9482, 0.5497], ["Zr", 0.2579, 0.6462, 0.6513], ["O", 0.8369, 0.4869, 0.8868], ["Zr", 0.4773, 0.8405, 0.3524], ["O", 0.6243, 0.1614, 0.8559], ["O", 0.8619, 0.2274, 0.3584], ["O", 0.5085, 0.0872, 0.4574], ["O", 0.2465, 0.614, 0.4698], ["O", 0.8331, 0.5307, 0.6577], ["O", 0.4116, 0.8706, 0.5185], ["Zr", 0.7524, 0.7738, 0.3125], ["O", 0.4983, 0.7842, 0.4334], ["Sr", 0.0687, 0.2664, 0.3104], ["Zr", 0.5648, 0.2262, 0.5196], ["Zr", 0.6584, 0.4839, 0.3844], ["O", 0.2716, 0.8335, 0.667], ["Zr", 0.4057, 0.6955, 0.5249], ["O", 0.4092, 0.7671, 0.6075], ["O", 0.2703, 0.0592, 0.6471], ["Zr", 0.5463, 0.1292, 0.3725], ["Zr", 0.4081, 0.3706, 0.497], ["O", 0.1703, 0.1419, 0.3342], ["O", 0.0095, 0.107, 0.8232], ["Zr", 0.0779, 0.5596, 0.7718], ["Zr", 0.0336, 0.9698, 0.3695], ["O", 0.6052, 0.8196, 0.5238], ["O", 0.5727, 0.4009, 0.5355], ["O", 0.5431, 0.7239, 0.7258], ["Zr", 0.5941, 0.9695, 0.4825], ["O", 0.5997, 0.6616, 0.2591], ["O", 0.7754, 0.3026, 0.6978], ["O", 0.0458, 0.6606, 0.4755], ["O", 0.0618, 0.2796, 0.6413], ["Zr", 0.3448, 0.2485, 0.3656], ["O", 0.2692, 0.6786, 0.7414], ["Zr", 0.7072, 0.4291, 0.723], ["Zr", 0.3787, 0.931, 0.5989], ["O", 0.7354, 0.9511, 0.7046], ["O", 0.8699, 0.6403, 0.5576], ["Sr", 0.9717, 0.667, 0.3124], ["Zr", 0.21, 0.5875, 0.3852], ["O", 0.2902, 0.7779, 0.3763], ["Sr", 0.3755, 0.5004, 0.757], ["O", 0.6796, 0.3158, 0.3634], ["Zr", 0.4108, 0.2396, 0.663], ["O", 0.1715, 0.4019, 0.3892], ["O", 0.8846, 0.4916, 0.7712], ["O", 0.7667, 0.9002, 0.4292], ["O", 0.6552, 0.8729, 0.3249], ["O", 0.2861, 0.4104, 0.2737], ["O", 0.9929, 0.3895, 0.4662], ["Zr", 0.9109, 0.7053, 0.4575], ["O", 0.0837, 0.4065, 0.7373], ["Zr", 0.808, 0.3446, 0.8342], ["O", 0.09, 0.0758, 0.5037], ["O", 0.6003, 0.6356, 0.3726], ["Zr", 0.0049, 0.6734, 0.6339], ["O", 0.2401, 0.3664, 0.5191], ["O", 0.5819, 0.4117, 0.6595], ["O", 0.8759, 0.7717, 0.3721], ["Zr", 0.4942, 0.1543, 0.796], ["Zr", 0.2263, 0.3783, 0.6051], ["Sr", 0.2613, 0.8991, 0.451], ["O", 0.7871, 0.0937, 0.4736], ["O", 0.3735, 0.1885, 0.5106], ["O", 0.2713, 0.2757, 0.4337], ["O", 0.4852, 0.4004, 0.3241], ["Zr", 0.0341, 0.2862, 0.803], ["O", 0.8488, 0.5412, 0.4013], ["O", 0.1972, 0.9864, 0.7576], ["Zr", 0.1997, 0.1589, 0.7863], ["O", 0.8946, 0.9784, 0.3212], ["O", 0.8459, 0.9738, 0.5786], ["O", 0.4753, 0.5748, 0.4983], ["O", 0.7179, 0.5977, 0.7454], ["O", 0.0328, 0.8454, 0.6059], ["Zr", 0.0903, 0.5519, 0.5221], ["O", 0.3702, 0.6403, 0.3325], ["O", 0.1199, 0.8943, 0.3204], ["O", 0.5059, 0.3549, 0.4279], ["Zr", 0.9024, 0.0159, 0.4964], ["O", 0.0345, 0.5153, 0.3549], ["O", 0.8486, 0.2017, 0.8311], ["H", 0.69, 0.5308, 0.2716], ["H", 0.2083, 0.9481, 0.313], ["H", 0.9546, 0.8691, 0.2481], ["H", 0.2977, 0.3657, 0.2429], ["H", 0.6402, 0.0914, 0.8544], ["H", 0.4884, 0.6451, 0.8816], ["H", 0.9146, 0.5219, 0.9076], ["H", 0.5515, 0.735, 0.8318]]}, "structure_after_r2scan": {"lattice_angstrom": [[12.271, 0.0, 0.0], [-6.135, 10.627, 0.0], [0.0, 0.0, 23.833]], "sites_fractional": [["Mo", 0.1002, 0.6398, 0.0721], ["Te", 0.7642, 0.305, 0.998], ["Te", 0.7653, 0.3066, 0.1464], ["Mo", 0.2653, 0.9761, 0.0712], ["Te", 0.9342, 0.6448, 0.9982], ["Te", 0.9333, 0.6418, 0.1469], ["Mo", 0.0969, 0.1381, 0.0696], ["Te", 0.7658, 0.8087, 0.9961], ["Te", 0.7625, 0.8088, 0.145], ["Mo", 0.2641, 0.4749, 0.0704], ["Te", 0.9318, 0.1421, 0.9945], ["Te", 0.9329, 0.1406, 0.1464], ["Mo", 0.4347, 0.8092, 0.0713], ["Te", 0.0983, 0.4749, 0.995], ["Te", 0.1005, 0.4739, 0.1479], ["Mo", 0.4367, 0.3079, 0.0697], ["Te", 0.0986, 0.9733, 0.9946], ["Te", 0.1, 0.9767, 0.1469], ["Mo", 0.5978, 0.6383, 0.0706], ["Te", 0.2664, 0.3072, 0.995], ["Te", 0.2662, 0.3055, 0.1426], ["Mo", 0.7636, 0.9767, 0.0703], ["Te", 0.4323, 0.6413, 0.9958], ["Te", 0.4315, 0.6396, 0.1462], ["Mo", 0.5959, 0.1364, 0.0718], ["Te", 0.2658, 0.8078, 0.9965], ["Te", 0.2671, 0.8091, 0.1468], ["Mo", 0.7652, 0.4751, 0.0715], ["Te", 0.4328, 0.1393, 0.9946], ["Te", 0.4322, 0.1415, 0.1472], ["Mo", 0.934, 0.8112, 0.0722], ["Te", 0.6019, 0.4747, 0.994], ["Te", 0.5986, 0.474, 0.147], ["Mo", 0.9353, 0.3088, 0.0716], ["Te", 0.5977, 0.9742, 0.9944], ["Te", 0.5989, 0.9734, 0.1482], ["Zr", 0.4731, 0.558, 0.3057], ["Zr", 0.8495, 0.0245, 0.7839], ["O", 0.8995, 0.8816, 0.6701], ["O", 0.4417, 0.9651, 0.7731], ["O", 0.6588, 0.3427, 0.8018], ["O", 0.8388, 0.185, 0.6214], ["Zr", 0.6658, 0.1752, 0.6398], ["O", 0.5442, 0.2079, 0.7134], ["O", 0.3877, 0.1126, 0.3714], ["O", 0.2295, 0.3291, 0.8115], ["Zr", 0.731, 0.7546, 0.7113], ["O", 0.0971, 0.0854, 0.6199], ["O", 0.2508, 0.5467, 0.5719], ["O", 0.8934, 0.7948, 0.2525], ["Zr", 0.5711, 0.9004, 0.7315], ["O", 0.6576, 0.1106, 0.5483], ["O", 0.1563, 0.6847, 0.5862], ["Zr", 0.7165, 0.5009, 0.5946], ["Zr", 0.1031, 0.9593, 0.6823], ["O", 0.3646, 0.167, 0.8284], ["O", 0.0393, 0.4432, 0.8385], ["O", 0.1325, 0.73, 0.8098], ["Zr", 0.1251, 0.2896, 0.457], ["Zr", 0.8673, 0.8095, 0.5879], ["Zr", 0.965, 0.3564, 0.6687], ["O", 0.7247, 0.3311, 0.5838], ["O", 0.0535, 0.7719, 0.7095], ["Zr", 0.8801, 0.3868, 0.4014], ["O", 0.6299, 0.0145, 0.3974], ["Zr", 0.8086, 0.0438, 0.3756], ["O", 0.4999, 0.6576, 0.8419], ["O", 0.3196, 0.5102, 0.665], ["O", 0.723, 0.606, 0.4534], ["O", 0.7142, 0.671, 0.6263], ["O", 0.9275, 0.182, 0.7302], ["O", 0.9998, 0.2128, 0.5246], ["Zr", 0.2269, 0.0872, 0.5612], ["O", 0.0732, 0.8907, 0.4332], ["O", 0.3332, 0.2699, 0.7251], ["Zr", 0.9432, 0.0859, 0.6534], ["O", 0.6645, 0.9595, 0.8029], ["O", 0.553, 0.9949, 0.6628], ["O", 0.8588, 0.8186, 0.502], ["O", 0.9811, 0.4202, 0.5807], ["Sr", 0.9178, 0.7088, 0.8056], ["O", 0.346, 0.295, 0.5978], ["O", 0.7497, 0.5722, 0.3023], ["O", 0.8283, 0.8464, 0.7829], ["O", 0.061, 0.0756, 0.7255], ["O", 0.5022, 0.0003, 0.3149], ["Zr", 0.2549, 0.8498, 0.7522], ["O", 0.4957, 0.143, 0.5994], ["O", 0.0703, 0.5579, 0.6789], ["O", 0.7635, 0.3122, 0.4738], ["Zr", 0.6488, 0.7247, 0.4572], ["Zr", 0.8576, 0.2561, 0.532], ["O", 0.003, 0.1168, 0.4135], ["O", 0.2685, 0.9505, 0.5495], ["Zr", 0.2691, 0.6477, 0.6516], ["O", 0.86, 0.4818, 0.8903], ["Zr", 0.4895, 0.8468, 0.3525], ["O", 0.6347, 0.158, 0.8541], ["O", 0.8733, 0.2334, 0.3597], ["O", 0.5226, 0.0941, 0.4575], ["O", 0.2588, 0.6204, 0.4704], ["O", 0.8435, 0.5323, 0.6596], ["O", 0.4264, 0.8763, 0.5193], ["Zr", 0.7614, 0.7809, 0.3117], ["O", 0.5105, 0.7865, 0.4336], ["Sr", 0.0805, 0.2752, 0.3109], ["Zr", 0.5782, 0.2315, 0.52], ["Zr", 0.6703, 0.4894, 0.3823], ["O", 0.284, 0.8338, 0.6679], ["Zr", 0.418, 0.6991, 0.5252], ["O", 0.4205, 0.7686, 0.6077], ["O", 0.2838, 0.057, 0.6473], ["Zr", 0.5618, 0.1362, 0.3727], ["Zr", 0.4207, 0.3742, 0.4962], ["O", 0.1839, 0.1502, 0.3328], ["O", 0.025, 0.1131, 0.8259], ["Zr", 0.0881, 0.5627, 0.7721], ["Zr", 0.0471, 0.9767, 0.3659], ["O", 0.619, 0.8243, 0.5236], ["O", 0.5865, 0.4067, 0.5348], ["O", 0.5558, 0.7293, 0.7264], ["Zr", 0.6072, 0.9739, 0.4838], ["O", 0.6091, 0.6681, 0.2582], ["O", 0.7867, 0.3035, 0.6988], ["O", 0.0508, 0.66, 0.475], ["O", 0.0735, 0.2822, 0.6412], ["Zr", 0.3582, 0.254, 0.365], ["O", 0.2783, 0.6783, 0.7421], ["Zr", 0.718, 0.4307, 0.7242], ["Zr", 0.3888, 0.9331, 0.6001], ["O", 0.7523, 0.9557, 0.7036], ["O", 0.8815, 0.6422, 0.5619], ["Sr", 0.9813, 0.6721, 0.3083], ["Zr", 0.2234, 0.5957, 0.3853], ["O", 0.3051, 0.7873, 0.3777], ["Sr", 0.3873, 0.5058, 0.7575], ["O", 0.6932, 0.3229, 0.3633], ["Zr", 0.4212, 0.239, 0.6637], ["O", 0.1857, 0.41, 0.3898], ["O", 0.8937, 0.4935, 0.7728], ["O", 0.7801, 0.9027, 0.4284], ["O", 0.6682, 0.8816, 0.3247], ["O", 0.296, 0.4173, 0.2727], ["O", 0.0054, 0.3934, 0.4667], ["Zr", 0.925, 0.7139, 0.4527], ["O", 0.0967, 0.411, 0.7371], ["Zr", 0.8156, 0.3415, 0.8344], ["O", 0.1025, 0.0748, 0.5052], ["O", 0.6109, 0.6416, 0.371], ["Zr", 0.0152, 0.6752, 0.6337], ["O", 0.2544, 0.3706, 0.5191], ["O", 0.5914, 0.4127, 0.6609], ["O", 0.8895, 0.7775, 0.3693], ["Zr", 0.5026, 0.1541, 0.7964], ["Zr", 0.2386, 0.3801, 0.6053], ["Sr", 0.2811, 0.9159, 0.4508], ["O", 0.8008, 0.0967, 0.473], ["O", 0.3863, 0.192, 0.5104], ["O", 0.2828, 0.2789, 0.4333], ["O", 0.4959, 0.4061, 0.3229], ["Zr", 0.0494, 0.2932, 0.8035], ["O", 0.8613, 0.5478, 0.3977], ["O", 0.2116, 0.9895, 0.7573], ["Zr", 0.2099, 0.1593, 0.7881], ["O", 0.9065, 0.9865, 0.3209], ["O", 0.8626, 0.9776, 0.5786], ["O", 0.4879, 0.5789, 0.4983], ["O", 0.7279, 0.5994, 0.7455], ["O", 0.0474, 0.85, 0.6061], ["Zr", 0.1012, 0.5561, 0.5222], ["O", 0.3811, 0.6474, 0.3318], ["O", 0.1295, 0.9012, 0.3142], ["O", 0.5184, 0.3613, 0.4267], ["Zr", 0.9169, 0.0185, 0.4963], ["O", 0.0489, 0.5224, 0.3544], ["O", 0.8636, 0.2059, 0.8309], ["H", 0.6971, 0.5382, 0.2696], ["H", 0.2195, 0.9507, 0.309], ["H", 0.9618, 0.879, 0.2456], ["H", 0.3061, 0.3637, 0.2458], ["H", 0.6504, 0.0875, 0.8516], ["H", 0.4795, 0.6562, 0.8811], ["H", 0.9489, 0.5187, 0.8985], ["H", 0.5629, 0.7439, 0.8335]]}, "definitions": "The barrier for holes is the channel's valence edge less the insulator's, and that for electrons is the insulator's conduction edge less the channel's. By our own rule, the glass's valence edge passes over one filled level for every 20 anions, which in oxides usually puts it 0.2 to 0.7 eV under the highest, and with nitrogen can put it further. Its conduction edge passes over up to as many empty levels that are spread over fewer than ten atoms.", "run_times": ["r²SCAN and HSE06 on the channel in our DFT code, 2 runs (3 to 12 atoms): 17 to 235 s each on 16 vCPUs (AMD EPYC, Intel Xeon).", "melt, quench and vibrations of the glass with PET-MAD, 6 runs (99 atoms): 1,407 to 3,397 s each on 4 vCPUs (AMD EPYC).", "r²SCAN relaxation of the glass in our DFT code, 6 runs (99 atoms): 95 to 653 s each on 16 vCPUs (AMD EPYC, Intel Xeon).", "levels of the glass in our DFT code, once with HSE06 and twice with dielectric-dependent PBE0, 6 runs (99 atoms): 239 to 383 s each on 16 vCPUs (AMD EPYC, Intel Xeon).", "melt and quench of the film with PET-MAD, 16 runs (148 atoms): 1,326 to 3,164 s each on 4 vCPUs (AMD EPYC, Intel Xeon).", "relaxation of the sheet on the film with PET-MAD and D3, 16 runs (184 atoms): 489 to 826 s each on 4 vCPUs (AMD EPYC).", "r²SCAN+rVV10 relaxation of the stack in our DFT code, 16 runs (184 atoms): 128 to 544 s each on 16 vCPUs (AMD EPYC, Intel Xeon)."]}